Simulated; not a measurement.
{"title": "Y dissolved in hexagonal NbN", "series": ["Guests in hexagonal NbN, on the Nb site", "Y in conducting nitrides, on a metal's site"], "method": "Plane-wave PAW DFT in our DFT code, in a neutral periodic cell of the ideal crystal, of fixed size, at 0 K, with no zero-point energy or spin–orbit coupling. The learned potential PET-OMat-S 1.0 proposed starting structures, and gives none of the values. r²SCAN relaxed them with quicker settings: a 2×2×2 k-mesh, a smearing of 0.2 eV, coarser grids, larger cores for a host's late metals, and plane waves that fade out around 390 eV. r²SCAN's energies are single points at those structures, on a 6×6×6 mesh (interpolated from a coarser one) with that cutoff at 510 eV and a search for lower electronic and magnetic states, and are extrapolated from a smearing of 0.1 eV to none. PBEsol, RPBE and optB86b-vdW gave single points on the coarse mesh, with spin only where r²SCAN has moments and with those structures stretched to each one's own lattice, and take r²SCAN's correction for the mesh.", "definitions": "A solution energy is that of putting one guest atom in the crystal, and is positive where that costs energy. The guest comes from hexagonal close-packed Y. A removed host atom goes to a reservoir at either of two limits. Each is where the host meets that pure element (body-centred cubic Nb; N₂ gas) or, if that comes first, where the other element's vacancies cost nothing. Each method has its own limits, which are named as in r²SCAN. These are outer bounds, which ignore antisites, the host's other compounds and any that the guest would form. A relaxation volume is by how much the defect would swell the crystal at a fixed shape (which the bulk modulus also assumes), from the cell's pressure. The strain energy is roughly what that swelling would take off the solution energy, and hasn't been taken off. A route's highest saddle includes the making of any vacancy, and so is its activation energy in equilibrium, along its easiest direction. Routes and sites that aren't listed aren't compared, and may be lower.", "known_errors": "These solution energies haven't been checked against measurements. In compounds, activation energies were on average 51% off the measured ones, and 9 of 10 were too high. That misses our mark for the values. In tests, a final mesh 1.6 times as dense moved 9 solution energies by 0.03 eV on average (0.9% of their size, and 0.06 eV at most). Cells of twice the size moved 15 solution energies by 0.05 eV on average (1.4% of their size, and 0.19 eV at most). VASP in our DFT code's place moved 9 solution energies by 0.01 eV on average (0.3% of their size, and 0.03 eV at most).", "host": {"name": "hexagonal NbN", "structure": "WC type", "space_group": "P-6m2 (187)", "r²SCAN lattice constants, Å": [2.953, 2.953, 2.876], "r²SCAN bulk modulus, GPa": 332, "supercell": "128 sites, at least 11.5 Å from their images", "formation energy, eV per atom": {"r²SCAN": -1.33, "PBEsol": -1.33, "RPBE": -0.95, "optB86b-vdW": -1.34}, "r²SCAN mean Bader charges, e": {"Nb": 1.59, "N": -1.59}, "r²SCAN chemical potentials, in eV from the pure elements'": {"Nb-rich": {"Nb": 0.0, "N": -2.66}, "N-rich": {"Nb": -2.66, "N": 0.0}}}, "sites": {"on the Nb site": {"solution energy, eV": {"against pure Nb": {"r²SCAN": 1.35, "PBEsol": 1.2, "RPBE": 1.23, "optB86b-vdW": 1.12}, "Nb-rich": {"r²SCAN": 1.35, "PBEsol": 1.2, "RPBE": 1.23, "optB86b-vdW": 1.12}, "N-rich": {"r²SCAN": -1.3, "PBEsol": -1.46, "RPBE": -0.67, "optB86b-vdW": -1.56}}, "agreement": "r²SCAN, PBEsol, RPBE and optB86b-vdW put its value against pure Nb from 1.12 to 1.35 eV, a spread of 17% of r²SCAN's value.", "in r²SCAN": {"guest's nearest atoms' distances, Å": {"N": [2.33, 2.33, 2.33, 2.33, 2.33, 2.33], "Nb": [2.89, 2.89, 2.99, 2.99, 2.99, 2.99, 2.99, 2.99]}, "guest's Bader charge, e": 1.66, "guest's Bader volume, Å³": 11.4, "guest's moment, μB": 0.13, "relaxation volume, Å³": 5.6, "those distances in the perfect crystal, Å": {"N": [2.23, 2.23, 2.23, 2.23, 2.23, 2.23], "Nb": [2.88, 2.88]}, "guest's distance from the site, Å": 0.0, "largest move of a host atom, Å": 0.1, "strain energy of the fixed cell, eV": 0.02, "atoms around the guest (x y z from it, Å)": "N 1.53 -0.88 1.51; N 1.53 -0.88 -1.51; N -1.53 -0.89 1.51; N -1.53 -0.89 -1.51; N 0.00 1.77 -1.51; N 0.00 1.77 1.51; Nb 0.00 0.00 -2.89; Nb 0.00 0.00 2.89; Nb -2.99 0.00 0.00; Nb -1.49 2.59 0.00; Nb -1.50 -2.59 0.00; Nb 1.49 2.59 0.00; Nb 1.50 -2.59 0.00; Nb 2.99 0.00 0.00"}}}, "compared": {"Nb-rich": {"each route's highest saddle over the guest on its lowest site, eV": {"by Nb vacancies": {"r²SCAN": 5.97, "PBEsol": 6.13, "RPBE": 5.29, "optB86b-vdW": 6.09}}}, "N-rich": {"each route's highest saddle over the guest on its lowest site, eV": {"by Nb vacancies": {"r²SCAN": 3.31, "PBEsol": 3.47, "RPBE": 3.38, "optB86b-vdW": 3.42}}}}, "run_times": ["r²SCAN relaxation of the perfect supercell, in our DFT code (128 atoms): 78 s on 16 vCPUs (AMD EPYC).", "r²SCAN single points at the full cutoff, on the fine mesh with a search for lower electronic states, and on the coarse mesh, in our DFT code (128 atoms): 542 s on 16 vCPUs (AMD EPYC).", "single points in PBEsol, RPBE, optB86b-vdW, in our DFT code (128 atoms): 111 s on 8 vCPUs (AMD EPYC).", "relaxations of a reference crystal or molecule in each functional, in our DFT code, 8 runs (1 to 2 atoms): 7 to 19 s each on 8 vCPUs (AMD EPYC).", "a search for single sites' forms with the learned potential PET-OMat-S 1.0, which only proposes structures (128 atoms): 58 s on 4 vCPUs (AMD EPYC).", "r²SCAN relaxations of one site, in our DFT code (128 atoms): 100 s on 8 vCPUs (AMD EPYC 9755).", "r²SCAN single points at the full cutoff, on the fine mesh with a search for lower electronic states, and on the coarse mesh, in our DFT code (128 atoms): 78 s on one H100.", "single points in PBEsol, RPBE, optB86b-vdW, in our DFT code (128 atoms): 32 s on one H100."]}